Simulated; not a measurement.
{"formula": "Ba2CaAl2P4", "space_group": "C2/m", "property": "point defect", "of": {"defect": "Mg on Al's site"}, "method": {"name": "HSE06 supercell at one k-point, with the atoms held where r²SCAN+rVV10 left them after a search in PBEsol, and corrected for its size", "program": "VASP 6.6.1, with our DFT code for the band gap and the permittivities, and pydefect 0.10.1 for the correction"}, "notes": ["Charges from +1 to −1 were calculated, in a supercell of 54 atoms whose images lie 10.7 Å apart. There, at one mean-value k-point, away from Γ, VASP relaxed eight defect structures with PBEsol, and then, with r²SCAN+rVV10, the best at each charge that the defect held. A relaxation stops, often at its first step in the second functional, once it is predicted to gain under 4 meV more in the first or 8 meV in the second, and that gain is counted. One that runs out of steps may have up to 50 meV left. The size correction (after Kumagai and Oba) uses a static permittivity of 14.5 to 17.1 by axis.", "Only the nearest neighbours are listed, so longer bonds may be left out.", "A shallow level's depth isn't the hybrid's own, since the model takes its mass and permittivity from the study in r²SCAN."], "caution": "Some of these results are doubtful; see the notes after them.", "structure": {"cell": {"a": 15.568, "b": 4.015, "c": 7.581, "beta": 109.69}, "sites": [["Ba", "4i", 0.1233, 0, 0.5421], ["Ca", "2a", 0, 0, 0], ["Al", "4i", 0.329, 0, 0.0229], ["P", "4i", 0.2109, 0, 0.1747], ["P", "4i", 0.4723, 0, 0.2469]], "relaxed_in": "r²SCAN+rVV10", "starting_structure": "a calculated one from the Alexandria database"}, "values": {"host_band_gap_eV": 1.01, "stable_charges": [0, -1], "transition_levels": [{"charges": "0/-1", "above_valence_band_eV": 0.04, "below_conduction_band_eV": 0.97, "kind": "shallow acceptor"}]}, "ground_state": {"method": "r²SCAN+rVV10", "program": "our DFT code", "energy_above_hull_meV_per_atom": 6, "magnetic_order": "none"}, "notes_on_the_results": {"notes": ["VASP then ran HSE06 on two of the defect's structures and on the perfect cell, with the atoms held. Those are the states that were stable in r²SCAN or might become so, and the hybrid hasn't tested any other charge. The valence-band top is the perfect cell's highest level, moved by r²SCAN's step from its k-point to the true top, and the gap of 1.0 eV is HSE06's by our DFT code.", "As the Fermi level rises through the gap, the defect's charge goes from 0 to −1. (0/−1) is shallow: no deeper state of its hole was found, and a hydrogen-like model with a calculated band mass of 0.77 free-electron masses binds it by roughly 0.04 eV. No positive state was found to be stable in the gap.", "Counting from the valence-band top, the study from r²SCAN+rVV10's energies, in the same gap, has (0/−1) shallow, about 0.04 eV from the valence-band top by a hydrogen-like model.", "At a charge of −1, it has 4 P at 2.44 to 2.63 Å, where Al had 4 P at 2.30 to 2.48 Å.", "In HSE06 some of the charge is in a band at a charge of 0, so that state is left out.", "These further numbers aren't settled. A state at a charge of 0 isn't counted, since some of the charge is in a band. If it is counted, then by HSE06's own states, at 0 and −1, (0/−1) lies 0.28 eV above the valence-band top. The energy of so spread a hole depends on the cell. At its one k-point, the perfect crystal's highest filled level lies 0.02 eV below the valence-band top, and the hole gains up to 0.10 eV by exchange with itself.", "The remaining notes are on the crystal's structure and ground state.", "At its size, the gap in r²SCAN+rVV10 is typically 20 to 40% too narrow, by our tests, and can be under half the real one."], "on_the_method": {"known_error": "Only two deep acceptors' levels were checked, which were 0.06 and 0.13 eV deeper than measured."}}, "run_times": {"this_property": ["Our DFT code, r²SCAN single point, 2 runs (9 atoms): 9 s (48 k-points) and 17 s (200 k-points) on 4 vCPUs (AMD EPYC).", "Our DFT code, r²SCAN single point with band energies (9 atoms, 108 k-points, bands at 179 k-points): 9 s on 16 vCPUs (AMD EPYC).", "Our DFT code, r²SCAN single point with band energies, 2 runs (9 atoms, 108 k-points): 12 s (bands at 37 k-points) and 20 s (bands at 32 k-points) on 4 vCPUs (AMD EPYC).", "Our DFT code, HSE06 single point with band energies (9 atoms, 80 k-points, bands at 3 k-points): 2.0 min on 16 vCPUs (AMD EPYC).", "Our DFT code, r²SCAN single point with band energies (9 atoms, 96 k-points, bands at 4 k-points): 12 s on 4 vCPUs (AMD EPYC).", "Our DFT code, r²SCAN DFPT Γ-point phonons, permittivity and Born charges with their ground state (9 atoms, 200 k-points, 945-point k-mesh for the density and further k-points of its own for the field's response): 1.7 min on 16 vCPUs (AMD EPYC).", "pydefect, finite-size charge corrections, 9 runs: 2 to 3 s each on 4 vCPUs (Intel Xeon), summing to 19 s.", "Its runs, timed or not, include those on the perfect crystal, and the semilocal search for the defect's structures."]}}